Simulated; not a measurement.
{"formula": "Na2MgMnO4", "space_group": "P2/m", "property": "band gap", "method": {"name": "HSE06, without phonons or spin–orbit coupling", "program": "dft", "known_error": "In our tests on 44 magnetic insulators of 3d metals, HSE06 missed the measured gap, mostly an edge of absorption, by 0.7 eV on average, and was usually too wide."}, "notes": ["Whether the gap is direct is judged in the zone of the magnetic cell, which is twice as large as the crystal's primitive cell and folds its bands.", "Excitations within a partly filled d shell can absorb light far below this gap.", "The remaining notes are on the crystal's structure and ground state.", "r²SCAN+U can choose the wrong magnetic order, or give one to a crystal that really has none."], "structure": {"cell": {"a": 5.162, "b": 2.962, "c": 5.553, "beta": 107.83}, "sites": [["Na", "1a", 0, 0, 0], ["Na", "1e", 0.5, 0.5, 0], ["Mg", "1f", 0, 0.5, 0.5], ["Mn", "1g", 0.5, 0, 0.5], ["O", "2m", 0.2543, 0, 0.6971], ["O", "2n", 0.2858, 0.5, 0.3039]], "relaxed_in": "r²SCAN+U (U = 1.7 eV on Mn)", "starting_structure": "a calculated one, made by putting other elements into a structure from the Materials Project or the Crystallography Open Database and relaxing it with the learned potential PET-OMat"}, "values": {"band_gap_eV": 3.0, "gap_type": "indirect", "least_direct_gap_eV": 3.47, "sizes_of_the_largest_moments_within_atomic_spheres_μB": {"Mn": 2.7}}, "ground_state": {"method": "r²SCAN+U", "program": "dft", "energy_above_hull_meV_per_atom": 0, "band_gap_eV": 1.71, "magnetic_order": "antiferromagnetic"}, "run_times": {"this_property": ["HSE06 single point with band energies (16 atoms, 48 k-points, bands at 8 k-points, spin-polarised): 28 s on 16 vCPUs (AMD EPYC)."]}}